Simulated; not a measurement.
{"material": "amorphous SiO₂/largely crystalline HfO₂ with an oxide layer of 75% Sc and 25% Ba", "family": "dipole layers between amorphous silica and largely crystalline hafnia", "design": {"dopant": "Ba", "codopant": "Sc", "share": 75}, "added_cations_1e14_per_cm2": {"Ba": 1.81, "Sc": 5.44}, "method": "Learned potentials made this structure. NEP89 quenched the two films, and PET-MAD relaxed them, and then, with every mass set to 25 u, melted the middle of the stack at 5000 K, held it at 3200 K for 4.5 ps, cooled it to 1400 K in 9 ps and then to 100 K, and relaxed it. r²SCAN at 500 eV (PAW, Γ point, dipole correction) then relaxed it for up to 12 steps, towards 0.12 eV/Å. Atoms tagged 0 stayed where the potentials put them, and those tagged 2 moved as one body. The undoped stacks' and crystalline oxides' values were calculated beforehand in the DFT code, with the same PAW files. A threshold shift is the vacuum step of a blank, which is the same stack with a layer of HfO₂, less this stack's.", "check_against_measurements": "This method missed its check: for six elements, differences between mean shifts were 0.32 V off, where 0.25 was allowed and predicting no change gives 0.44. That supports a large change's direction, and not its size. The other quantities are unchecked. No measured shift was compared for Ba. Measured with Sc alone, in other stacks: −0.05 V for a whole film of its oxide, with fixed charge taken out (Adachi et al., ECS Transactions 11(4), 157, 2007).", "limits": "There is no silicon channel, gate metal or fixed charge, and the layer was put at the interface by hand. The potentials have no explicit long-range electrostatics. PET-MAD's energies favour large dipoles more than r²SCAN's do, so it probably exaggerates differences between layers. The slab's free faces can set its gap. The melt's height is fixed by an assumed volume for each oxide, which the added thickness mostly repeats.", "note": "This is one small glass. Its step scatters from glass to glass by 0.6 to 1.2 V, depending on the layer, so only the mean of many is a prediction. A state's shares are as the DFT code divides it among the atoms, and another division would give other shares.", "zero_of_the_shifts": "The blank only adds HfO₂ to HfO₂, which should shift nothing, yet its vacuum step lies 0.26 ± 0.05 V from that of the stack with no layer, for an unknown cause. So the zero of these shifts is unsure by about that much, and those from the blank were mostly more negative than the measured ones.", "threshold_shift_of_all_cells_V": {"mean": -0.555, "standard_error": 0.081, "cells": 128, "mean_from_the_stack_with_no_layer": -0.291}, "r2SCAN": {"vacuum_step_hafnia_less_silica_eV": -0.397, "slab_gap_eV": 3.951, "highest_filled_state_shares": {"Si": 0.0, "O": 0.95, "Hf": 0.05, "Sc": 0.0, "Ba": 0.0}, "lowest_empty_state_shares": {"Si": 0.01, "O": 0.19, "Hf": 0.02, "Sc": 0.77, "Ba": 0.0}, "threshold_shift_V": -1.007, "largest_force_left_eV_per_angstrom": 0.087, "dopants": {"Ba": {"effective_coordination_number": 4.97, "oxygen_bond_angstrom": 2.662, "share_of_its_oxygens_on_Si": 0.27, "share_of_its_oxygens_on_Hf": 0.82}, "Sc": {"effective_coordination_number": 4.44, "oxygen_bond_angstrom": 2.063, "share_of_its_oxygens_on_Si": 0.28, "share_of_its_oxygens_on_Hf": 0.8}}, "Si_O_Si_bridges": 43, "oxygens_on_one_Si": 10, "O_O_bonds": 0}, "structure_from_the_learned_potentials": {"cell_angstrom": [10.5, 10.5, 29.0], "elements": "Si O Si O O Si Si O Si O O O O Si O Si O O O O Si O Si O O Si Si Si O O O O Si O O Si O O O Si O O O Si O Si O O O O O O O Si Si O O O O O O O Si Si Si O Si O O Si O O O Hf O O O Hf Hf O Hf O O O O O O O O O O Hf O O O Hf O O O Hf O O O O O Hf O O O Hf O Hf O Hf Hf O Hf O O O O O Hf Hf O Hf Hf O O O Hf O Hf Hf O O Hf O O O Hf O Hf Hf Sc O O Sc Sc O Ba O Sc O O O O O O O Sc Sc Ba", "tags": "0000110001101111111110100001111010101101010011010100110011100000000011001221112122121221222111111121221122212212212212111222111122122112212221111111111111111111111", "positions_angstrom": [[4.75, 7.036, 8.735], [2.42, 5.132, 5.99], [0.911, 1.338, 6.254], [9.968, 1.146, 5.485], [7.948, 0.778, 12.372], [7.392, 5.719, 9.379], [4.015, 5.354, 6.367], [6.361, 6.863, 8.945], [9.177, 10.267, 5.918], [2.173, 8.768, 9.393], [5.17, 0.959, 11.944], [8.077, 5.046, 8.088], [2.563, 5.88, 12.927], [3.952, 0.629, 10.921], [6.595, 4.675, 10.311], [1.634, 2.602, 11.636], [3.212, 4.841, 10.446], [0.27, 5.001, 14.434], [4.436, 0.851, 9.398], [1.91, 8.004, 11.833], [1.861, 4.678, 9.519], [4.184, 5.686, 7.976], [3.006, 8.368, 10.711], [8.884, 2.545, 8.2], [4.571, 6.675, 5.579], [6.017, 2.934, 6.342], [1.333, 4.062, 6.583], [6.693, 1.415, 11.572], [6.545, 6.053, 17.943], [7.792, 4.994, 12.784], [2.496, 1.338, 11.08], [9.097, 10.41, 7.558], [1.256, 6.854, 12.791], [2.568, 8.235, 5.598], [2.752, 3.39, 12.552], [8.727, 3.839, 7.227], [9.717, 3.922, 19.006], [6.91, 1.212, 9.965], [7.56, 3.459, 6.138], [9.52, 7.313, 11.084], [10.188, 4.301, 6.59], [6.628, 2.9, 12.113], [1.618, 2.688, 5.748], [0.97, 7.788, 8.951], [1.306, 6.192, 9.219], [5.992, 2.535, 16.482], [4.386, 8.223, 7.675], [0.017, 6.232, 11.872], [6.209, 0.022, 7.594], [9.797, 0.729, 10.0], [0.701, 8.116, 7.416], [10.209, 9.089, 5.398], [1.022, 3.673, 10.53], [3.437, 4.794, 12.072], [6.171, 10.5, 5.964], [0.667, 1.459, 7.854], [8.452, 6.384, 10.372], [5.02, 4.952, 12.412], [4.111, 7.296, 10.203], [5.818, 1.536, 5.503], [7.659, 10.104, 5.388], [1.819, 3.884, 8.104], [4.148, 8.184, 6.052], [5.887, 1.155, 8.704], [1.2, 8.951, 6.112], [4.926, 4.071, 5.95], [9.696, 1.158, 8.444], [5.078, 9.391, 5.463], [10.218, 8.14, 9.883], [6.528, 4.473, 11.917], [1.77, 10.483, 6.124], [5.759, 2.565, 7.913], [1.207, 7.722, 19.762], [4.332, 2.49, 23.187], [0.331, 9.494, 21.599], [6.853, 4.207, 19.945], [4.606, 2.113, 17.231], [0.236, 9.709, 19.522], [6.998, 7.74, 22.085], [6.414, 1.415, 15.426], [4.334, 5.989, 23.186], [3.188, 0.741, 23.609], [6.56, 9.531, 17.826], [5.631, 7.738, 23.557], [9.578, 8.101, 16.069], [0.334, 5.992, 21.599], [5.582, 9.493, 21.601], [9.954, 10.297, 14.032], [0.379, 4.24, 23.554], [8.108, 2.49, 21.796], [8.11, 5.99, 21.794], [8.352, 1.009, 14.732], [6.622, 7.811, 19.92], [0.3, 2.159, 12.442], [4.353, 4.133, 19.282], [0.26, 5.755, 19.492], [8.638, 3.024, 14.413], [1.597, 0.701, 19.982], [8.438, 4.24, 23.607], [7.984, 4.622, 18.266], [5.579, 2.491, 21.6], [3.19, 7.741, 23.608], [1.897, 7.726, 16.128], [8.927, 6.335, 19.002], [0.328, 2.489, 21.596], [9.583, 2.489, 23.184], [3.187, 4.241, 23.612], [8.873, 5.235, 16.46], [5.629, 4.239, 23.556], [9.586, 9.489, 23.187], [6.786, 0.752, 19.921], [9.583, 5.989, 23.184], [0.382, 0.741, 23.556], [8.052, 0.458, 18.277], [1.747, 4.24, 22.083], [2.86, 9.491, 21.797], [0.153, 6.408, 15.9], [5.582, 5.99, 21.599], [9.652, 1.036, 19.351], [1.24, 9.648, 17.813], [1.548, 4.256, 20.013], [8.44, 0.742, 23.611], [4.334, 9.49, 23.186], [6.997, 0.74, 22.086], [8.981, 9.192, 18.77], [5.121, 6.027, 19.405], [2.612, 7.772, 18.091], [2.532, 0.171, 15.759], [2.857, 2.491, 21.798], [2.861, 5.989, 21.797], [5.401, 2.476, 19.462], [5.63, 0.742, 23.558], [1.746, 0.74, 22.082], [8.716, 8.363, 14.213], [3.896, 9.326, 17.791], [8.109, 9.491, 21.803], [1.748, 7.74, 22.083], [4.242, 0.818, 19.466], [8.44, 7.738, 23.611], [0.381, 7.742, 23.555], [6.996, 4.24, 22.083], [7.017, 2.549, 17.841], [5.201, 9.479, 19.453], [0.62, 2.494, 19.423], [7.546, 4.983, 14.957], [1.692, 2.336, 17.799], [4.035, 7.787, 19.795], [7.68, 7.756, 18.227], [2.829, 0.678, 17.753], [7.375, 9.702, 14.537], [4.976, 9.619, 15.412], [9.048, 8.485, 12.097], [9.772, 0.186, 11.883], [0.519, 7.588, 14.025], [3.789, 9.591, 11.338], [7.492, 6.901, 14.6], [8.983, 0.78, 16.551], [1.057, 5.922, 17.668], [3.87, 6.302, 17.777], [6.007, 4.031, 15.884], [0.977, 9.526, 15.723], [9.756, 3.955, 13.155], [3.069, 4.22, 16.715]]}, "structure_after_r2SCAN": {"cell_angstrom": [10.5, 10.5, 29.0], "elements": "Si O Si O O Si Si O Si O O O O Si O Si O O O O Si O Si O O Si Si Si O O O O Si O O Si O O O Si O O O Si O Si O O O O O O O Si Si O O O O O O O Si Si Si O Si O O Si O O O Hf O O O Hf Hf O Hf O O O O O O O O O O Hf O O O Hf O O O Hf O O O O O Hf O O O Hf O Hf O Hf Hf O Hf O O O O O Hf Hf O Hf Hf O O O Hf O Hf Hf O O Hf O O O Hf O Hf Hf Sc O O Sc Sc O Ba O Sc O O O O O O O Sc Sc Ba", "tags": "0000110001101111111110100001111010101101010011010100110011100000000011001221112122121221222111111121221122212212212212111222111122122112212221111111111111111111111", "positions_angstrom": [[4.75, 7.036, 8.735], [2.42, 5.132, 5.99], [0.911, 1.338, 6.254], [9.968, 1.146, 5.485], [7.898, 0.724, 12.337], [7.383, 5.714, 9.37], [4.015, 5.354, 6.367], [6.361, 6.863, 8.945], [9.177, 10.267, 5.918], [2.175, 8.764, 9.394], [5.123, 1.052, 11.898], [8.077, 5.046, 8.088], [2.566, 5.877, 12.911], [3.919, 0.654, 10.884], [6.562, 4.675, 10.281], [1.587, 2.594, 11.608], [3.198, 4.831, 10.43], [0.283, 5.059, 14.304], [4.423, 0.852, 9.364], [1.928, 7.991, 11.842], [1.841, 4.682, 9.517], [4.184, 5.686, 7.976], [3.007, 8.374, 10.717], [8.884, 2.545, 8.2], [4.571, 6.675, 5.579], [6.017, 2.934, 6.342], [1.333, 4.062, 6.583], [6.676, 1.417, 11.55], [6.51, 6.11, 17.766], [7.777, 5.041, 12.718], [2.454, 1.346, 11.025], [9.097, 10.41, 7.558], [1.232, 6.83, 12.78], [2.568, 8.235, 5.598], [2.708, 3.372, 12.526], [8.727, 3.839, 7.227], [9.676, 3.982, 18.854], [6.908, 1.203, 9.95], [7.56, 3.459, 6.138], [9.508, 7.315, 11.052], [10.188, 4.301, 6.59], [6.727, 2.905, 12.075], [1.618, 2.688, 5.748], [0.97, 7.788, 8.951], [1.301, 6.193, 9.198], [5.923, 2.576, 16.345], [4.386, 8.223, 7.675], [0.023, 6.239, 11.808], [6.209, 0.022, 7.594], [9.791, 0.732, 9.991], [0.701, 8.116, 7.416], [10.209, 9.089, 5.398], [0.984, 3.69, 10.518], [3.414, 4.77, 12.058], [6.171, 10.5, 5.964], [0.667, 1.459, 7.854], [8.462, 6.37, 10.335], [5.001, 4.883, 12.399], [4.117, 7.306, 10.204], [5.818, 1.536, 5.503], [7.659, 10.104, 5.388], [1.819, 3.884, 8.104], [4.148, 8.184, 6.052], [5.887, 1.155, 8.704], [1.2, 8.951, 6.112], [4.926, 4.071, 5.95], [9.696, 1.158, 8.444], [5.078, 9.391, 5.463], [10.213, 8.154, 9.865], [6.52, 4.467, 11.884], [1.77, 10.483, 6.124], [5.759, 2.565, 7.913], [1.161, 7.775, 19.628], [4.269, 2.55, 23.037], [0.269, 9.554, 21.449], [6.796, 4.279, 19.792], [4.546, 2.153, 17.098], [0.187, 9.768, 19.38], [6.935, 7.8, 21.934], [6.363, 1.46, 15.289], [4.271, 6.049, 23.036], [3.126, 0.801, 23.459], [6.516, 9.585, 17.682], [5.568, 7.799, 23.407], [9.492, 8.093, 16.002], [0.271, 6.052, 21.449], [5.519, 9.553, 21.45], [9.914, 10.305, 13.955], [0.316, 4.3, 23.404], [8.045, 2.55, 21.646], [8.047, 6.051, 21.644], [8.299, 1.053, 14.663], [6.569, 7.858, 19.755], [0.251, 2.154, 12.401], [4.308, 4.189, 19.123], [0.208, 5.812, 19.362], [8.605, 3.071, 14.342], [1.553, 0.759, 19.823], [8.375, 4.301, 23.457], [7.942, 4.679, 18.147], [5.516, 2.552, 21.45], [3.127, 7.801, 23.458], [1.863, 7.772, 15.996], [8.878, 6.389, 18.862], [0.266, 2.549, 21.446], [9.52, 2.549, 23.033], [3.124, 4.301, 23.462], [8.833, 5.263, 16.317], [5.566, 4.3, 23.406], [9.523, 9.55, 23.037], [6.731, 0.822, 19.776], [9.52, 6.049, 23.034], [0.319, 0.802, 23.406], [8.002, 0.507, 18.169], [1.684, 4.301, 21.933], [2.797, 9.552, 21.647], [0.119, 6.438, 15.808], [5.519, 6.05, 21.449], [9.607, 1.092, 19.214], [1.196, 9.688, 17.676], [1.495, 4.314, 19.865], [8.377, 0.802, 23.461], [4.271, 9.551, 23.036], [6.934, 0.801, 21.935], [8.926, 9.249, 18.655], [5.09, 6.084, 19.244], [2.573, 7.814, 17.965], [2.479, 0.208, 15.621], [2.794, 2.552, 21.648], [2.798, 6.05, 21.647], [5.338, 2.526, 19.316], [5.567, 0.802, 23.408], [1.683, 0.8, 21.932], [8.632, 8.375, 14.165], [3.848, 9.377, 17.657], [8.046, 9.551, 21.653], [1.686, 7.801, 21.932], [4.19, 0.864, 19.327], [8.377, 7.798, 23.46], [0.318, 7.802, 23.405], [6.933, 4.301, 21.932], [6.96, 2.612, 17.686], [5.153, 9.523, 19.306], [0.571, 2.554, 19.274], [7.472, 5.024, 14.868], [1.635, 2.388, 17.648], [3.981, 7.833, 19.653], [7.65, 7.814, 18.06], [2.764, 0.722, 17.635], [7.337, 9.733, 14.506], [4.903, 9.62, 15.292], [9.002, 8.475, 12.054], [9.742, 0.158, 11.876], [0.451, 7.621, 13.95], [3.784, 9.617, 11.322], [7.374, 6.944, 14.499], [8.957, 0.833, 16.452], [1.036, 5.977, 17.549], [3.843, 6.36, 17.621], [5.905, 4.063, 15.723], [0.935, 9.569, 15.596], [9.724, 3.972, 13.083], [3.026, 4.264, 16.574]]}, "run_times": ["melt and quench of 2 cells with the learned potential PET-MAD, 64 runs (163 atoms): 2,089 to 5,390 s each on 4 vCPUs (AMD EPYC, Intel Xeon).", "r²SCAN relaxation, 128 runs (163 atoms): 116 to 1,160 s each on 16 vCPUs (AMD EPYC, Intel Xeon).", "HSE06 single point, 4 runs (163 atoms): 442 to 1,558 s each on 16 vCPUs (AMD EPYC, Intel Xeon)."]}